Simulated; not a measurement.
{"formula": "InSbO4", "space_group": "Cmmm", "property": "electric field gradients and quadrupole couplings", "method": {"name": "r²SCAN", "program": "dft", "known_error": "In our tests on 74 crystals, 83 quadrupole couplings of various elements lay typically 10% from the measured ones, and within 25% four times in five, though small ones can be far off."}, "notes": ["The gradients are for atoms at rest. Vzz is the tensor's principal value of largest size. A coupling is the size of eQVzz/h, for the isotope's tabulated quadrupole moment Q (Stone, IAEA, INDC(NDS)-0833, 2021). A site's number counts its element's sites in the structure's order.", "Spin–orbit coupling is left out, which can move the gradients at and beside In and Sb. In our tests it moved some heavy elements' by next to nothing, and Bi's in Bi₂Se₃ by over half.", "The remaining notes are on the crystal's structure and ground state.", "The gap of an oxide of Zn, Cd, In or tetravalent Sn in r²SCAN is often half the real one."], "caution": "Some of these results are doubtful; see the notes after them.", "values": {"sites": {"In": {"Vzz_1e21_V_per_m2": 7.53, "asymmetry": 0.32, "isotope": "115In", "quadrupole_coupling_size_MHz": 141, "highest_NQR_line_MHz": 23.2}, "Sb": {"Vzz_1e21_V_per_m2": 12.9, "asymmetry": 0.93, "Vzz_axis": "along b", "isotope": "121Sb", "quadrupole_coupling_size_MHz": 170, "highest_NQR_line_MHz": 45.4}, "O1": {"Vzz_1e21_V_per_m2": 10.5, "asymmetry": 0.82, "isotope": "17O", "quadrupole_coupling_size_MHz": 6.53, "highest_NQR_line_MHz": 1.78}, "O2": {"Vzz_1e21_V_per_m2": -12.1, "asymmetry": 0.58, "isotope": "17O", "quadrupole_coupling_size_MHz": 7.52, "highest_NQR_line_MHz": 2.13}}}, "structure": {"cell": {"a": 6.657, "b": 6.964, "c": 3.187}, "sites": [["In", "2a", 0, 0, 0], ["Sb", "2c", 0.5, 0, 0.5], ["O", "4h", 0.2083, 0, 0.5], ["O", "4i", 0, 0.3173, 0]], "relaxed_in": "r²SCAN", "starting_structure": "a calculated one from the Open Quantum Materials Database"}, "ground_state": {"method": "r²SCAN", "program": "dft", "energy_above_hull_meV_per_atom": 24, "magnetic_order": "none"}, "notes_on_the_results": {"notes": ["By Löwdin's projections, Sb's p orbital along the axis of Vzz holds 0.56 electrons, and the two across it 0.58 each on average. These counts move charge from anions to cations, so they compare only between sites with like neighbours, and to about 0.03 electron. In our tests an imbalance of under 0.2 electron followed the gradient poorly.", "Where the asymmetry is near 1, Vzz's sign and axis say little.", "The remaining notes are on the crystal's structure and ground state.", "The crystal lies 24 meV per atom above another structure of this formula, one from Alexandria in space group P2_1/c."]}, "run_times": {"this_property": ["r²SCAN single point with electric field gradients (6 atoms, 512 k-points): 8 s on 4 vCPUs (AMD EPYC).", "r²SCAN single point (6 atoms, 512 k-points): 9 s on 4 vCPUs (AMD EPYC).", "Together these used 68 vCPU-seconds."]}}